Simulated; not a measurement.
{"formula": "Mg9Si5", "space_group": "P6_3/m", "property": "spin–orbit splittings at the band edges", "method": {"name": "r²SCAN with spin–orbit coupling", "program": "dft", "known_error": "In our tests on 11 semiconductors with no atom heavier than tellurium, r²SCAN's split-off energies were typically 5% under the measured ones (in Carrier and Wei, arXiv:cond-mat/0403409), while its gaps are usually too narrow, and its spin splittings have had only one test against measurement (Sakano et al., arXiv:1205.3005)."}, "notes": ["The bands, and so the gap, were made self-consistent with spin–orbit coupling, with no atom moved.", "The crystal has an inversion, which with time reversal keeps every level twofold, so no band's spins are split."], "caution": "The crystal's structure or ground state is in some doubt; see the notes after the results.", "values": {"r²SCAN_gap_without_the_coupling_eV": 0.06, "r²SCAN_gap_with_the_coupling_eV": 0.06, "valence_top_at": "Γ", "conduction_bottom_at": "M", "valence_spin_splitting_meV": 0, "valence_spin_splitting_coefficient_α_eV_Å": 0, "conduction_spin_splitting_meV": 0, "conduction_spin_splitting_coefficient_α_eV_Å": 0}, "structure": {"cell": {"a": 7.141, "c": 12.287}, "sites": [["Mg", "6h", 0.3459, 0.0719, 0.25], ["Mg", "12i", 0.0843, 0.679, 0.0831], ["Si", "2c", "1/3", "2/3", 0.25], ["Si", "4e", 0, 0, 0.1007], ["Si", "4f", "1/3", "2/3", 0.5871]], "relaxed_in": "r²SCAN", "starting_structure": "a calculated one from the Materials Project"}, "ground_state": {"method": "r²SCAN", "program": "dft", "energy_above_hull_meV_per_atom": 70, "magnetic_order": "none"}, "notes_on_the_results": {"notes": ["Without the coupling, neither edge is a threefold level that lies clear of the other bands, so no split-off energy is given.", "The remaining notes are on the crystal's structure and ground state.", "Learned potentials relaxed some other structures of this formula and put them higher, and DFT didn't calculate them, so one may still be lower.", "In r²SCAN, a gap as narrow as this crystal's is often half the real one, or less."]}, "run_times": {"this_property": ["r²SCAN+SOC single point with band energies (28 atoms, 48 k-points, with a search for the band edges): 13 min on 16 vCPUs (Intel Xeon)."]}}